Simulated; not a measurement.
{"formula": "Ru2FeSi", "space_group": "P4/mmm", "property": "band gap", "method": {"name": "HSE06, without phonons or spin–orbit coupling", "program": "dft", "known_error": "In our tests HSE06 closed several narrow gaps, of up to 0.3 eV, and an optical one of 0.75 eV. A zero can also be false where the real crystal has a lower symmetry."}, "notes": ["The remaining notes are on the crystal's structure and ground state.", "r²SCAN puts the magnetic metals Cr, Fe and Co too low in energy beside many of their compounds, so one that has been made can seem unstable, most of all where that element is among its competing phases.", "r²SCAN can give a metal moments that are too large, or that the real one lacks, and can choose the wrong order."], "values": {"band_gap_eV": 0.0}, "structure": {"cell": {"a": 2.947, "c": 5.865}, "sites": [["Ru", "2g", 0, 0, 0.2628], ["Fe", "1c", 0.5, 0.5, 0], ["Si", "1d", 0.5, 0.5, 0.5]], "relaxed_in": "r²SCAN", "starting_structure": "a calculated one from the Open Quantum Materials Database"}, "ground_state": {"method": "r²SCAN", "program": "dft", "energy_above_hull_meV_per_atom": 71, "band_gap_eV": 0.0, "magnetic_order": "antiferromagnetic"}, "notes_on_the_results": {"notes": ["The remaining notes are on the crystal's structure and ground state.", "The crystal lies 71 meV per atom above another structure of this formula, one from the Materials Project in space group Fm-3m."]}, "run_times": {"this_property": ["HSE06 single point with band energies (8 atoms, 243 k-points, bands at 10 k-points, spin-polarised): 16 s on 16 vCPUs (AMD EPYC).", "HSE06 single point (8 atoms, 243 k-points, spin-polarised): 10 s on 16 vCPUs (Intel Xeon).", "Together these used 6.9 vCPU-minutes."]}}